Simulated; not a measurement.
{"formula": "TaIr3", "space_group": "Pm-3m", "property": "Seebeck coefficient against doping and temperature", "of": {"carriers": "holes"}, "method": {"name": "Boltzmann equation at a constant relaxation time, on HSE06's bands with spin–orbit coupling, as our own script fitted them to its levels and r²SCAN's", "program": "The DFT code and BoltzTraP2 26.3.1", "known_error": "In our tests on five undoped semimetals at 300 K, it had the wrong sign in two, and missed the measured coefficients by 8 to 79 μV/K, while it gave another, Fe₂VAl, a false gap of about 1 eV. In later tests with the DFT code on ScAs and WSi₂, whose bands overlap by over 1 eV, it had the right signs, and missed their small coefficients by up to 7 μV/K. Our only test on a doped crystal whose bands overlap by over 0.1 eV in r²SCAN was Cu₃SbSe₄, which is really a semiconductor, and there it missed measured coefficients by up to 370 μV/K."}, "notes": ["Each mass is that of one parabolic band with as many holes and the same conductivity or Seebeck coefficient. Those are of the holes alone, and count the undoped crystal's own among them. The Seebeck mass is null where no such band was found.", "While one sign of carrier conducts, the coefficient depends on how the relaxation time changes with energy, and not on its length. The second set of values has scattering in proportion to the density of states, which in doped crystals missed measurements by more, nearly always falling short, and sometimes had the wrong sign. Among undoped semimetals it had the measured sign in CoSi, NbP, NbAs, TaAs and ScAs, but on r²SCAN's bands not in Fe₂VAl.", "Doping only moves the Fermi level in the static crystal's bands, which is crude at 10²¹ per cm³. Phonon drag and polarons are left out, and whether the crystal can be so doped or so heated isn't calculated."], "caution": "Some of these results are doubtful; see the notes after them.", "structure": {"cell": {"a": 3.898}, "sites": [["Ta", "1a", 0, 0, 0], ["Ir", "3c", 0, 0.5, 0.5]], "relaxed_in": "r²SCAN", "starting_structure": "a measured one from the Crystallography Open Database"}, "values": {"seebeck_coefficient_microvolt_per_K": null}, "ground_state": {"method": "r²SCAN", "program": "dft", "energy_above_hull_meV_per_atom": 0, "magnetic_order": "none"}, "notes_on_the_results": {"notes": ["The fit to HSE06's levels misses by more than our check allows. So the figures are only a guide, and aren't counted as this crystal's values.", "The bands are r²SCAN's, corrected by a fit to HSE06's own levels at 82 k-points. Near the edges the fit misses a point that is left out of it by about 31 meV, on average.", "The bands have an overlap of 2.87 eV, against an overlap of 2.76 eV in r²SCAN with spin–orbit coupling. A narrow gap or an overlap can change much with the method, and these results with it.", "Within 0.3 eV of their top, the valence bands have maxima at a point near k = (0.02, 0, 0) (one valley). Here k is in the reciprocal axes of the conventional cell. Near the valence band's top the fit misses one of HSE06's own levels by 28 meV, so a valley there may be only the fit's, and the holes' masses and coefficients may be well off. Valleys with a barrier of under 15 meV between them count as one.", "BoltzTraP2 interpolated the bands from 711 k-points that symmetry leaves distinct, and misses further points in and around the overlap by about 6 meV.", "If the real crystal has a gap, even HSE06 may leave it too narrow or closed, since the structure was relaxed without one, which can move the bonds that set it.", "The undoped crystal's own electrons and holes change the coefficient by 10 μV/K or more up to 10²¹ per cm³ at 300 K, up to 10²¹ at 600 K and up to 10²¹ at 900 K, and the second set's often at heavier doping and lower temperature too. Those values, of which some even have their sign reversed, hang on the overlap, and on giving electrons and holes the same relaxation time.", "The undoped values hang on the overlap, and the coefficient above all on the assumption that electrons and holes have the same relaxation time.", "No doping that was calculated gives the coefficient the carriers' own sign, so they have no power factor."]}, "run_times": {"this_property": ["r²SCAN+SOC single point with band energies, 5 runs (4 atoms, 864 k-points): from 7 s (bands at 4 k-points) to 13 s (bands at 40 k-points) on 4 vCPUs (AMD EPYC), summing to 46 s.", "r²SCAN+SOC single point with band energies, 5 runs (4 atoms, 864 k-points): from 7 s (bands at 129 k-points) to 10 s (bands at 121 k-points) on 16 vCPUs (AMD EPYC), summing to 44 s.", "Gaussian-process model of a hybrid's correction to the bands, 5 runs: 1 to 2 s each on 4 vCPUs (Intel Xeon), summing to 9 s.", "HSE06+SOC single point with band energies, 4 runs (4 atoms, 5×5×5 k-mesh, light settings): from 2.6 min to 3.1 min (both of those: bands at 17 k-points) on 16 vCPUs (AMD EPYC), summing to 12 min.", "BoltzTraP2, band interpolation and Boltzmann transport (4 atoms, 12 bands, 711 irreducible k-points): 35 s on 4 vCPUs (Intel Xeon).", "BoltzTraP2, band interpolation and search for valleys (4 atoms, 12 bands, 711 irreducible k-points): 29 s on 4 vCPUs (Intel Xeon).", "Together these used 3.5 vCPU-hours."]}}